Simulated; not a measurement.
{"material": "amorphous Al₅₀Hf₅₀ oxynitride with 14% N", "family": "amorphous high-κ oxides", "design": {"base": "Hf", "second": "Al", "second_percent": 50, "third": null, "third_percent": 0, "fourth": null, "fourth_percent": 0, "nitrogen": 14}, "nominal_atomic_percent": {"Al": 18.97, "Hf": 18.97, "N": 8.69, "O": 53.37}, "method": "One cell of this glass, which learned potentials quenched from the melt and DFT then relaxed. One cell's values scatter about the glass's. Springs kept the hot anions from pairing. So fast a quench leaves more disorder than a real glass has, and the composition may really crystallise or unmix. VASP then calculated the cells in r²SCAN+rVV10 at one k-point, without spin. A cell counts as relaxed if no force is over 0.15 eV/Å. A learned potential proposes how the ions follow a strain or a field, and directions in which it slides are pinned. That can leave one cell's modulus a fifth too high. The moduli are Voigt's averages, an upper bound. Neighbours are counted within 1.32 times the cation's usual distance to its three nearest anions, and their means are over the cations. The mean bond length averages each kind of bond's median. The formation energy is from the elements' crystals and molecules, whose runs had their own cutoff and k-meshes, with no correction. The electrons' responses are plain r²SCAN's. The spectrum is of independent electrons on a finer mesh, with the empty bands raised by HSE06's shift. Tauc's line is fitted where α is 30,000 to 200,000 per cm, and no gap is given where it ends well below the cells' lowest transitions. The index is at 633 nm, from ε∞ in a finite field, with that spectrum's dispersion.", "check_against_measurements": {"summary": "Against measurements on dense films and bulk glasses of oxides and oxynitrides, this method's mean error, and its root-mean-square error in a change, were: density 1% low and 5% (45 cases); Young's modulus 18% low and 21% (29 cases); index 1% high and 3% (34 cases); dielectric constant κ 3% low and 37% (76 cases); Tauc gap 13% low and 23% (31 cases, and 1 with no value). Over amorphous materials of all sorts, they were 1% high and 2% for 50 bond lengths, and 1% high and 13% for 53 coordination numbers. No formation energy or thermal conductivity was compared.", "properties": {"density": {"bar": "met", "least_change_taken_as_resolved": "12%"}, "Young's modulus": {"bar": "missed, with an error in a change of 21% (23% among films), against a bar of 11% and 64% for predicting no change", "least_change_taken_as_resolved": "26%"}, "refractive index": {"bar": "missed, with an error in a change of 4.1% among films, against a bar of 3.5% and 19% for predicting no change", "least_change_taken_as_resolved": "7%"}, "dielectric constant κ": {"bar": "missed, with an error in a change of 37% (45% among films), against a bar of 15% and 90% for predicting no change", "least_change_taken_as_resolved": "57%"}, "Tauc gap": {"bar": "missed, with an error in a change of 23%, against a bar of 9% and 39% for predicting no change", "least_change_taken_as_resolved": "26%"}, "mean bond length": {"bar": "missed, with an error in a change of 2.7% among films, against a bar of 2% and 22% for predicting no change", "least_change_taken_as_resolved": "4%"}, "mean coordination number": {"bar": "missed, with an error in a change of 13% (15% among films), against a bar of 10% and 69% for predicting no change", "least_change_taken_as_resolved": "17%"}}}, "atoms_in_the_cell": {"Al": 18, "Hf": 18, "N": 8, "O": 51}, "density_g_per_cm3": 6.939, "youngs_modulus_gpa": 170.403, "mean_coordination": 5.389, "mean_bond_length_angstrom": 1.989, "formation_energy_ev_per_atom": -3.192, "bulk_modulus_gpa": 136.639, "shear_modulus_gpa": 65.938, "failures": [], "structure_from_the_learned_potential": {"cubic_cell_side_angstrom": 10.357, "positions_angstrom": {"Al": [[6.837, 0.887, 5.082], [4.766, 2.354, 0.669], [8.018, 7.691, 7.208], [3.73, 1.052, 9.111], [1.677, 10.119, 8.055], [5.065, 9.332, 1.085], [9.102, 0.13, 6.854], [4.137, 6.58, 5.345], [8.04, 6.819, 10.024], [1.488, 2.096, 7.062], [0.318, 6.696, 9.022], [7.92, 9.32, 1.163], [1.397, 6.044, 3.75], [2.36, 8.93, 0.387], [4.052, 4.029, 3.551], [2.302, 8.674, 3.376], [9.346, 9.404, 4.119], [1.628, 2.956, 4.014]], "Hf": [[3.866, 9.266, 6.179], [3.921, 0.865, 3.605], [4.506, 2.428, 6.446], [6.413, 0.05, 8.86], [0.466, 0.928, 1.971], [8.775, 2.651, 4.04], [7.02, 3.361, 8.685], [2.453, 4.255, 8.932], [10.155, 4.486, 6.706], [6.917, 4.701, 5.45], [3.276, 6.112, 0.954], [0.833, 7.696, 5.966], [0.04, 7.668, 1.666], [6.584, 4.666, 1.882], [10.065, 4.194, 1.162], [9.662, 1.715, 9.486], [6.816, 7.873, 3.889], [5.028, 7.327, 8.838]], "N": [[6.707, 2.795, 4.496], [5.075, 0.572, 5.403], [2.564, 7.283, 4.833], [1.232, 9.419, 1.783], [2.967, 0.905, 7.304], [3.999, 7.991, 0.255], [5.016, 0.607, 0.143], [0.164, 0.692, 7.848]], "O": [[4.537, 5.12, 2.135], [2.065, 8.627, 7.282], [0.004, 5.8, 2.486], [9.575, 5.866, 10.16], [0.166, 3.078, 2.946], [1.214, 5.645, 7.947], [8.274, 3.64, 2.193], [3.375, 2.657, 9.897], [9.57, 0.699, 3.507], [8.722, 8.481, 2.662], [5.359, 1.762, 8.228], [8.97, 8.191, 0.233], [3.95, 5.587, 9.384], [0.45, 8.194, 3.892], [2.357, 10.297, 9.663], [7.558, 9.639, 4.626], [8.958, 0.454, 0.683], [1.267, 7.632, 10.149], [6.889, 5.836, 3.524], [4.329, 7.062, 7.028], [0.48, 5.806, 5.336], [4.787, 5.024, 4.888], [0.579, 2.354, 0.532], [2.906, 3.469, 7.15], [5.08, 8.061, 4.793], [7.508, 6.94, 5.715], [8.39, 1.382, 5.832], [8.893, 4.312, 5.046], [9.859, 9.269, 5.82], [7.059, 6.903, 8.527], [6.62, 8.936, 10.198], [8.284, 4.474, 7.446], [3.423, 2.669, 4.682], [4.615, 2.574, 2.42], [0.721, 2.821, 5.598], [7.807, 9.438, 7.558], [3.808, 9.56, 2.446], [1.711, 4.868, 0.419], [7.839, 1.523, 8.536], [8.739, 3.453, 9.949], [2.318, 4.535, 3.526], [6.02, 3.506, 0.136], [9.704, 7.29, 7.644], [0.607, 3.192, 8.246], [4.948, 9.293, 8.031], [2.095, 1.544, 2.969], [2.646, 9.959, 4.673], [2.167, 7.069, 2.329], [6.882, 6.151, 0.732], [6.408, 9.137, 2.241], [5.837, 3.945, 7.075]]}}, "structure_relaxed_by_dft": {"cubic_cell_side_angstrom": 10.345, "positions_angstrom": {"Al": [[6.829, 0.895, 5.072], [4.753, 2.354, 0.663], [8.017, 7.683, 7.202], [3.733, 1.043, 9.087], [1.683, 10.106, 8.046], [5.062, 9.321, 1.082], [9.083, 0.132, 6.848], [4.134, 6.565, 5.345], [8.027, 6.815, 10.015], [1.485, 2.089, 7.055], [0.326, 6.692, 9.017], [7.908, 9.315, 1.161], [1.396, 6.029, 3.749], [2.364, 8.925, 0.414], [4.045, 4.025, 3.542], [2.292, 8.664, 3.371], [9.332, 9.385, 4.116], [1.631, 2.938, 4.002]], "Hf": [[3.87, 9.238, 6.172], [3.915, 0.855, 3.597], [4.497, 2.441, 6.434], [6.4, 0.059, 8.848], [0.452, 0.928, 1.966], [8.775, 2.643, 4.036], [7.009, 3.362, 8.682], [2.458, 4.254, 8.917], [10.146, 4.473, 6.697], [6.924, 4.704, 5.448], [3.258, 6.107, 0.949], [0.83, 7.688, 5.956], [0.034, 7.643, 1.665], [6.569, 4.648, 1.889], [10.056, 4.186, 1.159], [9.652, 1.729, 9.464], [6.809, 7.864, 3.885], [5.035, 7.336, 8.848]], "N": [[6.692, 2.803, 4.473], [5.066, 0.567, 5.403], [2.567, 7.276, 4.822], [1.216, 9.406, 1.795], [2.96, 0.912, 7.294], [3.997, 7.975, 0.26], [5.02, 0.609, 0.145], [0.164, 0.691, 7.838]], "O": [[4.524, 5.128, 2.134], [2.064, 8.616, 7.264], [0.006, 5.782, 2.497], [9.571, 5.879, 10.171], [0.169, 3.067, 2.939], [1.211, 5.636, 7.941], [8.267, 3.639, 2.19], [3.375, 2.655, 9.87], [9.566, 0.691, 3.516], [8.705, 8.463, 2.659], [5.35, 1.754, 8.213], [8.956, 8.193, 0.23], [3.948, 5.59, 9.367], [0.44, 8.175, 3.892], [2.376, 10.271, 9.652], [7.549, 9.628, 4.627], [8.943, 0.465, 0.688], [1.277, 7.621, 10.146], [6.883, 5.826, 3.522], [4.348, 7.076, 7.016], [0.491, 5.789, 5.336], [4.777, 5.005, 4.887], [0.582, 2.356, 0.526], [2.888, 3.472, 7.129], [5.069, 8.042, 4.768], [7.506, 6.936, 5.707], [8.38, 1.39, 5.831], [8.89, 4.309, 5.036], [9.831, 9.248, 5.822], [7.059, 6.888, 8.511], [6.587, 8.907, 10.181], [8.271, 4.466, 7.43], [3.415, 2.655, 4.672], [4.603, 2.583, 2.412], [0.718, 2.808, 5.581], [7.795, 9.423, 7.556], [3.788, 9.539, 2.424], [1.701, 4.859, 0.412], [7.831, 1.527, 8.523], [8.728, 3.472, 9.93], [2.312, 4.521, 3.519], [6.018, 3.497, 0.144], [9.701, 7.284, 7.638], [0.601, 3.184, 8.236], [4.926, 9.296, 8.03], [2.091, 1.529, 2.96], [2.648, 9.946, 4.664], [2.155, 7.06, 2.324], [6.866, 6.133, 0.724], [6.401, 9.149, 2.244], [5.83, 3.939, 7.069]]}}, "run_times": ["melt and quench on the learned potential PET-MAD-S 1.6 (with VASP's single points, to correct its pressure), 6 runs (95 to 100 atoms): 3,205 to 7,078 s each on 4 vCPUs (AMD EPYC, Intel Xeon).", "r²SCAN+rVV10 relaxation in VASP, 6 runs (95 to 100 atoms): 270 to 434 s each on 16 vCPUs (AMD EPYC, Intel Xeon).", "r²SCAN response to a field in VASP, 4 runs (98 to 100 atoms): 743 to 1,526 s each on 16 vCPUs (AMD EPYC, Intel Xeon).", "r²SCAN+rVV10 force constants in VASP, 4 runs (98 to 100 atoms): 282 to 608 s each on 16 vCPUs (AMD EPYC, Intel Xeon).", "r²SCAN+rVV10 elastic constants in VASP, 6 runs (95 to 100 atoms): 812 to 1,245 s each on 16 vCPUs (AMD EPYC, Intel Xeon).", "HSE06 levels in VASP, 4 runs (98 to 100 atoms): 133 to 261 s each on 16 vCPUs (AMD EPYC, Intel Xeon).", "r²SCAN optical spectrum in VASP, 4 runs (98 to 100 atoms): 331 to 812 s each on 16 vCPUs (AMD EPYC, Intel Xeon)."]}